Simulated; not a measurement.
{"formula": "Mg6Au5Zn", "space_group": "Immm", "property": "optical response and colour of a metal", "method": {"name": "r²SCAN", "program": "dft", "known_error": "In our tests on 21 metals, its reflectance near 633 nm missed the measured one by 4 percentage points in the median, but by 19 to 28 in copper, TiN and AuAl₂, and in an earlier test by 38 in VN."}, "notes": ["The spectrum is that of independent particles, without local fields or spin–orbit coupling. The free electrons' damping isn't calculated, but taken as 0.1 eV. The transitions between bands are smeared by 0.1 eV, and their lifetimes, which would smooth peaks and dips, are left out.", "A reflectance is a flat surface's at normal incidence, and the colour is that of its mirror reflection in daylight. They and ε are means over polarisations. The film is free-standing and has that mean ε, and the sunlight is AM1.5G. The sphere is far smaller than the wavelength, and a value for a range is a mean over photon energy.", "r²SCAN puts the filled d bands of Au too high, so any transitions from them begin too low, in a true metal by some tenths of an eV.", "The lowest plasmon is taken as the first energy at which ε₁ rises through zero with an ε₂ under 2, or under 5 if that zero is sharp. The strongest peak of energy loss can lie far higher. Over 8 eV ε₁ often grazes zero, so the plasmon can be many eV wide, and another zero could have counted. Its energy hasn't been tested against measurement."], "structure": {"cell": {"a": 4.606, "b": 6.566, "c": 13.862}, "sites": [["Mg", "4g", 0, 0.2427, 0], ["Mg", "8l", 0, 0.2533, 0.3312], ["Au", "2b", 0, 0.5, 0.5], ["Au", "4i", 0, 0, 0.1685], ["Au", "4j", 0.5, 0, 0.3415], ["Zn", "2c", 0.5, 0.5, 0]], "relaxed_in": "r²SCAN", "starting_structure": "a calculated one from the Alexandria database"}, "values": {"unscreened_plasma_energy_of_free_electrons_eV": 8.02, "least_unscreened_plasma_energy_over_polarisations_eV": 7.76, "polarisation_of_plasmon_and_onset": "none, as they are those of the mean ε", "lowest_plasmon_eV": 8.35, "interband_onset_eV": null, "reflectance_percent": {"450 nm": 88, "550 nm": 88, "633 nm": 87, "650 nm": 87}, "permittivity_at_633_nm": {"ε1": -32, "ε2": 14}, "interband_ε2": {"0.5 eV": 56, "0.75 eV": 28, "1 eV": 25, "1.25 eV": 31, "1.5 eV": 39, "2 eV": 12, "3 eV": 2.6, "5 eV": 3.0}, "plasmonic_quality_−ε1/ε2_at_633_nm": 2.3, "colour_CIELAB": {"L*": 95, "a*": 0, "b*": 0, "C*": 0}, "sunlight_absorbed_by_an_opaque_piece_percent": 14, "daylight_through_a_10_nm_film_percent": 23, "width_of_hyperbolic_range_eV": 0.0, "absorption_of_a_small_sphere_in_water_um2_per_um3": {"400 to 700 nm": 6.5, "700 to 1350 nm": 2.0}, "mean_interband_ε2_from_800_to_2500_nm": 32}, "ground_state": {"method": "r²SCAN", "program": "dft", "energy_above_hull_meV_per_atom": 11, "magnetic_order": "none"}, "notes_on_the_results": {"notes": ["The free electrons' plasma energy is 8.02 eV (8.2 along a, 8.1 along b and 7.8 along c). With the transitions between bands, the lowest plasmon lies at 8.35 eV, where the mean ε₁ rises through zero and ε₂, with the free electrons' part, is 1.8.", "Up to 8 eV, the mean ε₂ of the transitions between bands has local peaks of 40 at 1.4 eV and 3.6 at 5.4 eV. It is already over 1 at 0.3 eV, the lowest energy that is looked at, so no onset is given. A clear window, in which it stays under 1 just above the plasmon, is looked for only where the plasmon lies under 5 eV.", "Between 0.5 and 5 eV, a small sphere of it in water absorbs with its most prominent peak at 3.97 eV, where its cross-section for each volume is 248 μm² per μm³ and ε is −3.7 + 1.6i. The sphere's plasmon needs ε₁ near −3.5 and a small ε₂.", "The remaining notes are on the crystal's structure and ground state.", "The crystal's relaxation began in space group C2/m with 12 atoms in the primitive cell, and ended within 0.03 Å of the higher symmetry of space group Immm."]}, "run_times": {"this_property": ["r²SCAN single point with independent-particle optics (12 atoms, 320 k-points, 160-point k-mesh for the optics, 149 bands, k·p interpolation between the k-points): 63 s on 16 vCPUs (AMD EPYC)."]}}